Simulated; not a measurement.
{"formula": "Cs3AlTe3", "space_group": "P2_1/c", "property": "spin–orbit splittings at the band edges", "method": {"name": "r²SCAN with spin–orbit coupling", "program": "dft", "known_error": "In our tests on 11 semiconductors with no atom heavier than tellurium, r²SCAN's split-off energies were typically 5% under the measured ones (in Carrier and Wei, arXiv:cond-mat/0403409), while its gaps are usually too narrow, and its spin splittings have had only one test against measurement (Sakano et al., arXiv:1205.3005)."}, "notes": ["The bands, and so the gap, were made self-consistent with spin–orbit coupling, with no atom moved.", "The crystal has an inversion, which with time reversal keeps every level twofold, so no band's spins are split.", "Coordinates of k are in the reciprocal axes of the conventional cell.", "The remaining notes are on the crystal's structure and ground state.", "The gap in r²SCAN+rVV10 is typically 20 to 30% too narrow, by our tests.", "With spin–orbit coupling a gap in r²SCAN+rVV10 is usually too narrow, so it needn't be nearer the real one than the gap without."], "caution": "The crystal's structure or ground state is in some doubt; see the notes after the results.", "values": {"r²SCAN_gap_without_the_coupling_eV": 2.67, "r²SCAN_gap_with_the_coupling_eV": 2.56, "valence_top_at": "near k = (0.08, 0, −0.5)", "conduction_bottom_at": "Γ", "valence_spin_splitting_meV": 0, "valence_spin_splitting_coefficient_α_eV_Å": 0, "conduction_spin_splitting_meV": 0, "conduction_spin_splitting_coefficient_α_eV_Å": 0}, "structure": {"cell": {"a": 9.04, "b": 14.28, "c": 11.875, "beta": 125.96}, "sites": [["Cs", "4e", 0.1239, 0.1232, 0.4896], ["Cs", "4e", 0.1445, 0.0825, 0.8861], ["Cs", "4e", 0.3795, 0.6853, 0.5879], ["Al", "4e", 0.4304, 0.0602, 0.3401], ["Te", "4e", 0.1405, 0.1659, 0.1925], ["Te", "4e", 0.3595, 0.6099, 0.8887], ["Te", "4e", 0.3865, 0.5634, 0.2656]], "relaxed_in": "r²SCAN+rVV10", "starting_structure": "a measured one from the Crystallography Open Database"}, "ground_state": {"method": "r²SCAN+rVV10", "program": "dft", "energy_above_hull_meV_per_atom": 0, "magnetic_order": "none"}, "notes_on_the_results": {"notes": ["Without the coupling, neither edge is a threefold level that lies clear of the other bands, so no split-off energy is given.", "The remaining notes are on the crystal's structure and ground state.", "The ground state's band edges weren't searched for again with spin–orbit coupling, so its gap with that may be too wide."]}, "run_times": {"this_property": ["r²SCAN single point (28 atoms, 8 k-points): 21 s on 4 vCPUs (AMD EPYC).", "r²SCAN single point (28 atoms, 32 k-points): 21 s on 16 vCPUs (AMD EPYC).", "r²SCAN single point with band energies, 3 runs (28 atoms, 8 k-points): from 17 s (bands at 10 k-points) to 35 s (bands at 36 k-points) on 16 vCPUs (AMD EPYC), summing to 83 s.", "r²SCAN+SOC single point with band energies (28 atoms, 8 k-points, with a search for the band edges over many further k-points): 55 s on 16 vCPUs (AMD EPYC).", "Together these used 44 vCPU-minutes."]}}